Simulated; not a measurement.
{"formula": "HgCdS2", "space_group": "P3m1", "property": "dielectric response", "method": {"name": "r²SCAN perturbation theory for the field, and r²SCAN+rVV10 finite displacements for the vibrations, at 0 K", "program": "dft", "known_error": "In our tests against measurements, in r²SCAN, electronic permittivities of main-group and closed-shell compounds were typically 4% too high (65 crystals), and static ones under 20 were 4% off (85, mostly measured at room temperature)."}, "notes": ["In our tests on crystals that have gaps under 1.5 eV and no Pb or Bi, the electronic permittivity was up to 40% off.", "The indices and the reflectance, at normal incidence, hold well below the gap and above the vibrations, and the polarisability is by Clausius and Mossotti's relation. A single permittivity is a mean over directions, and the single index and the reflectance follow from the mean electronic permittivity. The principal indices are listed lowest first, and the birefringence is their spread.", "Tensors have x along a and y in the plane of a and b, and a Born tensor is that of the atom at its site's listed position, with a row for each direction of the field. An element's sites are numbered in the structure's order.", "The listed frequencies are harmonic, at Γ and transverse, with each degenerate set given once. Stability away from Γ wasn't calculated.", "The static permittivity is for a cell that keeps its shape, so it leaves out any part from a piezoelectric strain.", "The values leave out spin–orbit coupling.", "The remaining notes are on the crystal's structure and ground state.", "Without spin–orbit coupling, a narrow gap in r²SCAN+rVV10 of a compound of Sb, Te, Hg or Tl can be too wide as well as too narrow."], "caution": "Some of these results are doubtful; see the notes after them.", "values": {"static_permittivity": 13.6, "electronic_permittivity": 7.25, "ionic_permittivity": 6.32, "refractive_index": 2.69, "principal_refractive_indices": [2.648, 2.716, 2.716], "birefringence": 0.068, "reflectance_below_the_gap": 0.21, "electronic_polarisability_Å3_per_formula_unit": 16.3, "static_permittivity_tensor": [[14.0, 0, 0], [0, 14.0, 0], [0, 0, 12.8]], "electronic_permittivity_tensor": [[7.37, 0, 0], [0, 7.37, 0], [0, 0, 7.01]], "born_charges_e": [{"site": "Hg", "mean": 2.68, "tensor": [[2.76, 0, 0], [0, 2.76, 0], [0, 0, 2.5]]}, {"site": "Cd", "mean": 2.22, "tensor": [[2.11, 0, 0], [0, 2.11, 0], [0, 0, 2.44]]}, {"site": "S1", "mean": -2.28, "tensor": [[-2.17, 0, 0], [0, -2.17, 0], [0, 0, -2.5]]}, {"site": "S2", "mean": -2.62, "tensor": [[-2.71, 0, 0], [0, -2.71, 0], [0, 0, -2.45]]}], "infrared_active_frequencies_cm-1": [27, 108, 193, 203, 248, 296], "permittivity_that_each_adds": [0.78, 0.13, 3.12, 1.79, 0.5, 0.0], "other_optical_frequencies_cm-1": [], "highest_polar_longitudinal_frequency_cm-1": 297}, "structure": {"cell": {"a": 4.159, "c": 6.765}, "sites": [["Hg", "1a", 0, 0, 0], ["Cd", "1b", "1/3", "2/3", 0.497], ["S", "1a", 0, 0, 0.378], ["S", "1b", "1/3", "2/3", 0.8727]], "relaxed_in": "r²SCAN+rVV10", "starting_structure": "a calculated one, made by putting other elements into a structure from the Materials Project or the Crystallography Open Database and relaxing it with the learned potential PET-OMat"}, "ground_state": {"method": "r²SCAN+rVV10", "program": "dft", "energy_above_hull_meV_per_atom": 25, "magnetic_order": "none"}, "notes_on_the_results": {"notes": ["The least direct gap is only 0.55 eV in r²SCAN+rVV10, whose gaps are usually too narrow, so the electronic permittivity and the figures that grow with it may be too large. In our tests r²SCAN's ε∞ was 7% above measurement in GaAs, but 29% in Cu₂O, whose band edge has d states.", "Of the 6.32 that the ions add to the mean permittivity, 3.12 comes from the vibration at 193 cm⁻¹ (kinetic energy 88% S), 1.79 from that at 203 cm⁻¹ (78% S and 19% Cd) and 0.78 from that at 27 cm⁻¹ (49% Cd, 37% Hg and 14% S). The polar vibrations' mean frequency, weighted by what each adds and taken over inverse squares, is 73 cm⁻¹.", "The lowest optical vibration's kinetic energy is 49% Cd, 37% Hg and 14% S, and the highest one's 97% S."]}, "run_times": {"this_property": ["r²SCAN+rVV10 finite-difference Γ-point phonons with their ground state (4 atoms, 450 k-points): 67 s on 4 vCPUs (Intel Xeon Platinum 8488C).", "r²SCAN DFPT permittivity and Born charges with their ground state (4 atoms, 450 k-points, further k-points of its own for the field's response): 26 s on 4 vCPUs (AMD EPYC 9R45).", "Together these used 6.2 vCPU-minutes."]}}